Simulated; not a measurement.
{"formula": "NiVSe4", "space_group": "P2/m", "property": "magnetic ground state among collinear orders", "method": {"name": "r²SCAN+rVV10", "program": "dft", "known_error": "On metals of V to Ni other than oxides and halides in our tests, it told rightly whether a magnet has a net moment or is an antiferromagnet in 82 of 96, made strong magnets' net moments 14% too large on average, and gave moments to 13 of 22 that have no magnetic order. Its competing phases and elements may have used any of our builds. Put on one zero, their energies agreed within 0.13 meV per atom in nine of ten, but about one magnetic run in fifty ended in another state."}, "notes": ["The moments are spins alone, and a site's is that within a sphere whose radius is about 0.4 of its atom's shortest bond.", "A label such as Se1 counts that element's sites, in the structure's order.", "The polarisation is averaged over about 0.1 eV.", "Moments that are too large can reverse the polarisation's sign, as they do in iron.", "In our tests, without rVV10, r²SCAN made most magnetic metals' net moments too large, a few by over half. A weak moment can be several times too large, and even a large one may not be real.", "Without a U, r²SCAN+rVV10 can turn an insulating sulfide or selenide with moments into a metal, as r²SCAN did GaV₄S₈ in our tests, though most such metals had no gap in HSE06 either."], "caution": "Some of these results are doubtful; see the notes after them.", "values": {"magnetic_order": "ferromagnetic", "kind_of_order_is_decided_in_this_method": false, "net_moment_μB_per_formula_unit": 1.38, "magnetisation_T": 0.13, "site_moments_μB": {"Ni": 0.37, "V": 1.3, "Se1": -0.11, "Se2": -0.06}, "spin_polarisation_at_fermi_level_percent": 41, "list_of_orders": [{"order": "parallel spins", "energy_meV_per_magnetic_atom": 0}, {"order": "spins opposed in none of the Ni–Ni pairs at 3.42 Å, none of the V–V pairs at 3.42 Å, none at 6.02 Å, all of the Ni–Ni pairs at 6.20 Å and all of the V–V pairs at 6.20 Å", "energy_meV_per_magnetic_atom": 5.4}, {"order": "spins opposed in none of the V–V pairs at 3.42 Å, all at 6.02 Å and none at 6.20 Å (no moment on Ni)", "energy_meV_per_magnetic_atom": 32}]}, "structure": {"cell": {"a": 6.02, "b": 3.413, "c": 6.209, "beta": 107.27}, "sites": [["Ni", "1a", 0, 0, 0], ["V", "1e", 0.5, 0.5, 0], ["Se", "2m", 0.2496, 0, 0.7547], ["Se", "2n", 0.2261, 0.5, 0.2333]], "relaxed_in": "r²SCAN+rVV10", "starting_structure": "a calculated one from the Alexandria database"}, "ground_state": {"method": "r²SCAN+rVV10", "program": "dft", "energy_above_hull_meV_per_atom": 70}, "notes_on_the_results": {"notes": ["By their coarse meshes of k-points, the list's energies can be several meV off.", "The magnetic order is undecided, since the lowest states are too close to rank with confidence. One of them has opposed spins and no net moment, and the values are for another.", "This is the lowest state found from 18 collinear starts. The list's distances and energies, per Ni or V atom, are from rougher runs with fewer k-points, on the structure relaxed from parallel spins. With the two compared states relaxed and with the full k-points, the best other state lies 3.7 meV per Ni or V atom higher. The list leaves out further states, from +32 up."]}}